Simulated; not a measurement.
{"material": "amorphous La₀.₈Mg₀.₂O₁.₀₂N₀.₂₅ on GaN", "family": "amorphous insulators on GaN and silicon carbide", "design": {"channel": "GaN", "host": "La", "guest": "Mg", "share": 0.2, "nitrogen": 0.2}, "what": "one periodic stack of amorphous La₀.₈Mg₀.₂O₁.₀₂N₀.₂₅ and GaN(0001), with two interfaces", "formula": "Ga120La36Mg9H18N134O51", "method": "Quenched from the melt with the learned potential PET-MAD, and partly relaxed in r²SCAN with the channel's inner planes held. The barriers use this stack's line-up, HSE06 edges for the channel, and dielectric-dependent PBE0 edges for the vibrating glass. The channel is two mirrored halves, whose backs are capped with hydrogen and face each other across a gap.", "check_against_measurements": {"summary": "Barriers for holes were compared with 18 photoemission values from three groups, mostly of simple oxides on GaN. A change of insulator within one group's values was 0.63 eV off, against 1.03 eV for predicting no change, but among the metal oxides alone it was hardly better than predicting no change. Barriers for electrons failed the same check (1.6 eV off, no better than no change), and oxynitrides, the interface's own dipole and the other properties are unchecked.", "properties": {"barrier for holes": {"bar": "missed, with an error in a change of 0.63 eV, where 0.5 was allowed and predicting no change gives 1.03", "least_change_taken_as_resolved": "0.65 eV"}}, "failed": {"barrier for electrons": "an error in a change of 1.63 eV, against a bar of 0.50 and 1.60 for predicting no change"}}, "known_limit": "Against 12 measured cases on GaN and SiC, ten of this method's conduction edges were within about 0.8 eV, as often high as low. MgO's was about 3 eV too low, and that of an oxide of Al and Ti 1.5 eV too high. So a change in the barrier for electrons between insulators was no better than predicting none.", "caveats": ["By our own rule, a cell is partly crystallised if its cations' strongest Bragg peak is over half a perfect crystal's. Glassy ones have 0.15 to 0.4 of it, and some lie between.", "The hybrid's gaps of these glasses can miss those of real films by about 2 eV either way. Silica's is 9.9 eV against a measured 8.9 (Afanas'ev and Stesmans, 2000), and MgO's barriers on GaN are 2.3 eV for holes and 0.1 for electrons, against a measured 1.2 and 2.8 (Supardan and colleagues, 2019)."], "against_photoemission": "This very pair wasn't compared. In the check's La₂O₃ on GaN, the barrier for holes is 0.97 eV below one group's measured value. Nitrogen moves the valence edge, and this design may miss by another amount.", "quench_ps": 13.8, "partly_crystallised": false, "strongest_bragg_peak_of_the_cations": 0.384, "barriers_ev": {"electrons": 1.212, "holes": -0.914}, "r2scan_gap_at_one_k_point_ev": 0.799, "largest_force_left_ev_angstrom": 0.324, "structure_from_learned_potential": {"lattice_angstrom": [[9.567, 5.524, 0.0], [-9.567, 5.524, 0.0], [0.0, 0.0, 49.455]], "sites_fractional": [["Ga", 0.9931, 0.4972, 0.5597], ["Ga", 0.1757, 0.8347, 0.5691], ["Ga", 0.0082, 0.9981, 0.5668], ["Ga", 0.1537, 0.3278, 0.5689], ["Ga", 0.329, 0.6566, 0.5691], ["Ga", 0.3389, 0.1672, 0.5589], ["Ga", 0.4976, 0.4979, 0.5718], ["Ga", 0.6619, 0.8469, 0.5675], ["Ga", 0.5173, 0.9989, 0.5661], ["Ga", 0.6722, 0.3332, 0.5668], ["Ga", 0.8345, 0.6712, 0.5687], ["Ga", 0.8099, 0.1492, 0.5665], ["N", 0.1656, 0.6628, 0.5552], ["N", 0.3431, 0.0003, 0.5548], ["N", 0.1705, 0.1689, 0.5542], ["N", 0.3271, 0.4899, 0.5561], ["N", 0.4875, 0.821, 0.5528], ["N", 0.5054, 0.3381, 0.5552], ["N", 0.6631, 0.6716, 0.5576], ["N", 0.8416, 0.9996, 0.5539], ["N", 0.6633, 0.1694, 0.5512], ["N", 0.8306, 0.5047, 0.5531], ["N", 0.0074, 0.832, 0.5548], ["N", 0.9856, 0.324, 0.5549], ["Ga", 0.1692, 0.6683, 0.5145], ["Ga", 0.3347, 0.9977, 0.5141], ["Ga", 0.165, 0.1671, 0.5139], ["Ga", 0.3333, 0.4991, 0.516], ["Ga", 0.4984, 0.8311, 0.5141], ["Ga", 0.5032, 0.3371, 0.5143], ["Ga", 0.6657, 0.6675, 0.5163], ["Ga", 0.8342, 0.9994, 0.5144], ["Ga", 0.6664, 0.1672, 0.5131], ["Ga", 0.8315, 0.501, 0.5136], ["Ga", 0.0007, 0.8326, 0.5152], ["Ga", 0.9983, 0.3304, 0.5142], ["N", 0.0, 0.5, 0.5019], ["N", 0.1667, 0.8333, 0.5019], ["N", 0.0, 0.0, 0.5019], ["N", 0.1667, 0.3333, 0.5019], ["N", 0.3333, 0.6667, 0.5019], ["N", 0.3333, 0.1667, 0.5019], ["N", 0.5, 0.5, 0.5019], ["N", 0.6667, 0.8333, 0.5019], ["N", 0.5, 0.0, 0.5019], ["N", 0.6667, 0.3333, 0.5019], ["N", 0.8333, 0.6667, 0.5019], ["N", 0.8333, 0.1667, 0.5019], ["Ga", 0.0, 0.5, 0.4623], ["Ga", 0.1667, 0.8333, 0.4623], ["Ga", 0.0, 0.0, 0.4623], ["Ga", 0.1667, 0.3333, 0.4623], ["Ga", 0.3333, 0.6667, 0.4623], ["Ga", 0.3333, 0.1667, 0.4623], ["Ga", 0.5, 0.5, 0.4623], ["Ga", 0.6667, 0.8333, 0.4623], ["Ga", 0.5, 0.0, 0.4623], ["Ga", 0.6667, 0.3333, 0.4623], ["Ga", 0.8333, 0.6667, 0.4623], ["Ga", 0.8333, 0.1667, 0.4623], ["N", 0.1667, 0.6667, 0.4494], ["N", 0.3333, 1.0, 0.4494], ["N", 0.1667, 0.1667, 0.4494], ["N", 0.3333, 0.5, 0.4494], ["N", 0.5, 0.8333, 0.4494], ["N", 0.5, 0.3333, 0.4494], ["N", 0.6667, 0.6667, 0.4494], ["N", 0.8333, 1.0, 0.4494], ["N", 0.6667, 0.1667, 0.4494], ["N", 0.8333, 0.5, 0.4494], ["N", 0.0, 0.8333, 0.4494], ["N", 1.0, 0.3333, 0.4494], ["Ga", 0.1667, 0.6667, 0.4098], ["Ga", 0.3333, 1.0, 0.4098], ["Ga", 0.1667, 0.1667, 0.4098], ["Ga", 0.3333, 0.5, 0.4098], ["Ga", 0.5, 0.8333, 0.4098], ["Ga", 0.5, 0.3333, 0.4098], ["Ga", 0.6667, 0.6667, 0.4098], ["Ga", 0.8333, 1.0, 0.4098], ["Ga", 0.6667, 0.1667, 0.4098], ["Ga", 0.8333, 0.5, 0.4098], ["Ga", 0.0, 0.8333, 0.4098], ["Ga", 1.0, 0.3333, 0.4098], ["N", 0.0, 0.5, 0.3968], ["N", 0.1667, 0.8333, 0.3968], ["N", 0.0, 0.0, 0.3968], ["N", 0.1667, 0.3333, 0.3968], ["N", 0.3333, 0.6667, 0.3968], ["N", 0.3333, 0.1667, 0.3968], ["N", 0.5, 0.5, 0.3968], ["N", 0.6667, 0.8333, 0.3968], ["N", 0.5, 0.0, 0.3968], ["N", 0.6667, 0.3333, 0.3968], ["N", 0.8333, 0.6667, 0.3968], ["N", 0.8333, 0.1667, 0.3968], ["Ga", 0.0, 0.5, 0.3573], ["Ga", 0.1667, 0.8333, 0.3573], ["Ga", 0.0, 0.0, 0.3573], ["Ga", 0.1667, 0.3333, 0.3573], ["Ga", 0.3333, 0.6667, 0.3573], ["Ga", 0.3333, 0.1667, 0.3573], ["Ga", 0.5, 0.5, 0.3573], ["Ga", 0.6667, 0.8333, 0.3573], ["Ga", 0.5, 0.0, 0.3573], ["Ga", 0.6667, 0.3333, 0.3573], ["Ga", 0.8333, 0.6667, 0.3573], ["Ga", 0.8333, 0.1667, 0.3573], ["N", 0.1667, 0.6667, 0.3443], ["N", 0.3333, 1.0, 0.3443], ["N", 0.1667, 0.1667, 0.3443], ["N", 0.3333, 0.5, 0.3443], ["N", 0.5, 0.8333, 0.3443], ["N", 0.5, 0.3333, 0.3443], ["N", 0.6667, 0.6667, 0.3443], ["N", 0.8333, 1.0, 0.3443], ["N", 0.6667, 0.1667, 0.3443], ["N", 0.8333, 0.5, 0.3443], ["N", 0.0, 0.8333, 0.3443], ["N", 1.0, 0.3333, 0.3443], ["H", 0.3333, 1.0, 0.3237], ["H", 0.1667, 0.1667, 0.3237], ["H", 0.3333, 0.5, 0.3237], ["H", 0.5, 0.8333, 0.3237], ["H", 0.6667, 0.6667, 0.3237], ["H", 0.6667, 0.1667, 0.3237], ["H", 0.8333, 0.5, 0.3237], ["H", 0.0, 0.8333, 0.3237], ["H", 1.0, 0.3333, 0.3237], ["Ga", 0.9979, 0.5011, 0.9972], ["Ga", 0.1698, 0.8524, 0.9983], ["Ga", 0.0024, 0.0006, 0.009], ["Ga", 0.1749, 0.3427, 0.9967], ["Ga", 0.3318, 0.6773, 0.9984], ["Ga", 0.3308, 0.1621, 0.0093], ["Ga", 0.508, 0.4898, 0.9961], ["Ga", 0.6646, 0.8314, 0.9948], ["Ga", 0.5092, 0.0183, 0.0014], ["Ga", 0.6499, 0.3063, 0.0004], ["Ga", 0.8325, 0.6658, 0.9993], ["Ga", 0.8432, 0.1712, 0.0016], ["N", 0.1616, 0.6741, 0.0108], ["N", 0.3365, 0.9988, 0.016], ["N", 0.1672, 0.1728, 0.0137], ["N", 0.3422, 0.508, 0.0101], ["N", 0.5035, 0.8423, 0.0109], ["N", 0.4986, 0.3293, 0.015], ["N", 0.6655, 0.6662, 0.0113], ["N", 0.8324, 0.9966, 0.0127], ["N", 0.6806, 0.1666, 0.0168], ["N", 0.8231, 0.4897, 0.0102], ["N", 0.9979, 0.8308, 0.0145], ["N", 0.0101, 0.342, 0.0122], ["Ga", 0.166, 0.6672, 0.0513], ["Ga", 0.3337, 0.997, 0.0546], ["Ga", 0.1669, 0.17, 0.0545], ["Ga", 0.3357, 0.5019, 0.0507], ["Ga", 0.501, 0.8343, 0.0513], ["Ga", 0.5028, 0.3365, 0.054], ["Ga", 0.6661, 0.667, 0.0511], ["Ga", 0.8292, 0.9987, 0.053], ["Ga", 0.6681, 0.1668, 0.0544], ["Ga", 0.8323, 0.498, 0.0513], ["Ga", 0.9997, 0.8301, 0.0538], ["Ga", 0.0018, 0.3355, 0.0519], ["N", 0.0, 0.5, 0.0655], ["N", 0.1667, 0.8333, 0.0655], ["N", 0.0, 0.0, 0.0655], ["N", 0.1667, 0.3333, 0.0655], ["N", 0.3333, 0.6667, 0.0655], ["N", 0.3333, 0.1667, 0.0655], ["N", 0.5, 0.5, 0.0655], ["N", 0.6667, 0.8333, 0.0655], ["N", 0.5, 0.0, 0.0655], ["N", 0.6667, 0.3333, 0.0655], ["N", 0.8333, 0.6667, 0.0655], ["N", 0.8333, 0.1667, 0.0655], ["Ga", 0.0, 0.5, 0.105], ["Ga", 0.1667, 0.8333, 0.105], ["Ga", 0.0, 0.0, 0.105], ["Ga", 0.1667, 0.3333, 0.105], ["Ga", 0.3333, 0.6667, 0.105], ["Ga", 0.3333, 0.1667, 0.105], ["Ga", 0.5, 0.5, 0.105], ["Ga", 0.6667, 0.8333, 0.105], ["Ga", 0.5, 0.0, 0.105], ["Ga", 0.6667, 0.3333, 0.105], ["Ga", 0.8333, 0.6667, 0.105], ["Ga", 0.8333, 0.1667, 0.105], ["N", 0.1667, 0.6667, 0.118], ["N", 0.3333, 1.0, 0.118], ["N", 0.1667, 0.1667, 0.118], ["N", 0.3333, 0.5, 0.118], ["N", 0.5, 0.8333, 0.118], ["N", 0.5, 0.3333, 0.118], ["N", 0.6667, 0.6667, 0.118], ["N", 0.8333, 1.0, 0.118], ["N", 0.6667, 0.1667, 0.118], ["N", 0.8333, 0.5, 0.118], ["N", 0.0, 0.8333, 0.118], ["N", 1.0, 0.3333, 0.118], ["Ga", 0.1667, 0.6667, 0.1575], ["Ga", 0.3333, 1.0, 0.1575], ["Ga", 0.1667, 0.1667, 0.1575], ["Ga", 0.3333, 0.5, 0.1575], ["Ga", 0.5, 0.8333, 0.1575], ["Ga", 0.5, 0.3333, 0.1575], ["Ga", 0.6667, 0.6667, 0.1575], ["Ga", 0.8333, 1.0, 0.1575], ["Ga", 0.6667, 0.1667, 0.1575], ["Ga", 0.8333, 0.5, 0.1575], ["Ga", 0.0, 0.8333, 0.1575], ["Ga", 1.0, 0.3333, 0.1575], ["N", 0.0, 0.5, 0.1705], ["N", 0.1667, 0.8333, 0.1705], ["N", 0.0, 0.0, 0.1705], ["N", 0.1667, 0.3333, 0.1705], ["N", 0.3333, 0.6667, 0.1705], ["N", 0.3333, 0.1667, 0.1705], ["N", 0.5, 0.5, 0.1705], ["N", 0.6667, 0.8333, 0.1705], ["N", 0.5, 0.0, 0.1705], ["N", 0.6667, 0.3333, 0.1705], ["N", 0.8333, 0.6667, 0.1705], ["N", 0.8333, 0.1667, 0.1705], ["Ga", 0.0, 0.5, 0.2101], ["Ga", 0.1667, 0.8333, 0.2101], ["Ga", 0.0, 0.0, 0.2101], ["Ga", 0.1667, 0.3333, 0.2101], ["Ga", 0.3333, 0.6667, 0.2101], ["Ga", 0.3333, 0.1667, 0.2101], ["Ga", 0.5, 0.5, 0.2101], ["Ga", 0.6667, 0.8333, 0.2101], ["Ga", 0.5, 0.0, 0.2101], ["Ga", 0.6667, 0.3333, 0.2101], ["Ga", 0.8333, 0.6667, 0.2101], ["Ga", 0.8333, 0.1667, 0.2101], ["N", 0.1667, 0.6667, 0.223], ["N", 0.3333, 1.0, 0.223], ["N", 0.1667, 0.1667, 0.223], ["N", 0.3333, 0.5, 0.223], ["N", 0.5, 0.8333, 0.223], ["N", 0.5, 0.3333, 0.223], ["N", 0.6667, 0.6667, 0.223], ["N", 0.8333, 1.0, 0.223], ["N", 0.6667, 0.1667, 0.223], ["N", 0.8333, 0.5, 0.223], ["N", 0.0, 0.8333, 0.223], ["N", 1.0, 0.3333, 0.223], ["H", 0.3333, 1.0, 0.2436], ["H", 0.1667, 0.1667, 0.2436], ["H", 0.3333, 0.5, 0.2436], ["H", 0.5, 0.8333, 0.2436], ["H", 0.6667, 0.6667, 0.2436], ["H", 0.6667, 0.1667, 0.2436], ["H", 0.8333, 0.5, 0.2436], ["H", 0.0, 0.8333, 0.2436], ["H", 1.0, 0.3333, 0.2436], ["O", 0.8952, 0.0738, 0.8227], ["La", 0.2908, 0.1846, 0.7656], ["La", 0.6458, 0.0485, 0.9404], ["La", 0.7419, 0.4682, 0.9422], ["La", 0.2674, 0.0, 0.7002], ["La", 0.0048, 0.3152, 0.933], ["O", 0.2084, 0.3957, 0.8594], ["La", 0.8603, 0.0382, 0.6242], ["O", 0.1814, 0.3344, 0.9598], ["O", 0.6136, 0.2882, 0.8348], ["O", 0.8495, 0.6643, 0.6051], ["La", 0.0439, 0.8342, 0.6341], ["La", 0.1329, 0.3048, 0.8158], ["O", 0.5227, 0.5209, 0.8287], ["O", 0.9989, 0.2627, 0.7224], ["O", 0.2264, 0.8587, 0.6049], ["O", 0.6015, 0.9535, 0.7083], ["O", 0.6561, 0.811, 0.8668], ["N", 0.1661, 0.0519, 0.6625], ["O", 0.6975, 0.4948, 0.896], ["La", 0.3606, 0.7347, 0.7], ["O", 0.3845, 0.6278, 0.8985], ["O", 0.3506, 0.7044, 0.8426], ["N", 0.1121, 0.7769, 0.7215], ["O", 0.0332, 0.0085, 0.6039], ["N", 0.6569, 0.9963, 0.5935], ["O", 0.7185, 0.3271, 0.6017], ["O", 0.9161, 0.6446, 0.8289], ["N", 0.7028, 0.7507, 0.7826], ["O", 0.1498, 0.5276, 0.6857], ["La", 0.7985, 0.179, 0.6919], ["O", 0.9789, 0.6139, 0.6494], ["O", 0.8868, 0.5637, 0.7711], ["La", 0.5845, 0.7537, 0.8217], ["O", 0.0055, 0.9114, 0.8592], ["O", 0.3369, 0.6522, 0.6064], ["La", 0.2229, 0.0099, 0.884], ["O", 0.3952, 0.2439, 0.875], ["N", 0.4431, 0.569, 0.7142], ["N", 0.4331, 0.0291, 0.9118], ["Mg", 0.22, 0.5708, 0.8717], ["O", 0.8154, 0.0998, 0.7655], ["O", 0.8905, 0.9483, 0.7123], ["La", 0.2378, 0.2209, 0.6294], ["Mg", 0.0138, 0.5919, 0.8026], ["La", 0.6792, 0.7669, 0.6902], ["La", 0.0819, 0.9125, 0.8152], ["O", 0.6803, 0.2519, 0.7784], ["N", 0.1831, 0.9407, 0.9639], ["La", 0.7395, 0.4715, 0.6334], ["O", 0.097, 0.2942, 0.6046], ["Mg", 0.2342, 0.8163, 0.7556], ["N", 0.5532, 0.1574, 0.9707], ["Mg", 0.9553, 0.0898, 0.7409], ["O", 0.3781, 0.7605, 0.7492], ["O", 0.5268, 0.4181, 0.764], ["La", 0.8986, 0.3526, 0.758], ["O", 0.3331, 0.236, 0.7169], ["O", 0.7689, 0.2757, 0.9199], ["La", 0.1432, 0.7296, 0.9383], ["O", 0.9307, 0.0788, 0.9144], ["La", 0.922, 0.9083, 0.944], ["La", 0.5869, 0.4031, 0.7213], ["N", 0.3172, 0.9641, 0.8479], ["La", 0.9081, 0.7718, 0.745], ["La", 0.2229, 0.3617, 0.6992], ["La", 0.4456, 0.4745, 0.871], ["La", 0.4256, 0.8692, 0.6292], ["La", 0.4443, 0.5886, 0.7607], ["O", 0.3666, 0.0234, 0.7496], ["O", 0.978, 0.3946, 0.8057], ["La", 0.6193, 0.2498, 0.8832], ["O", 0.8463, 0.8725, 0.6534], ["N", 0.6691, 0.8358, 0.9561], ["La", 0.9546, 0.5695, 0.6957], ["O", 0.488, 0.4676, 0.6088], ["O", 0.2552, 0.1622, 0.8141], ["Mg", 0.4064, 0.1751, 0.8361], ["O", 0.4985, 0.7395, 0.6554], ["O", 0.8215, 0.3468, 0.6609], ["N", 0.9721, 0.1891, 0.6598], ["N", 0.0362, 0.0018, 0.7696], ["La", 0.0576, 0.4242, 0.6428], ["O", 0.0917, 0.6147, 0.8925], ["O", 0.3236, 0.6973, 0.961], ["La", 0.6849, 0.4825, 0.8], ["La", 0.7275, 0.1681, 0.8171], ["Mg", 0.3401, 0.8441, 0.8185], ["La", 0.9167, 0.663, 0.8748], ["La", 0.4629, 0.6186, 0.9421], ["O", 0.2812, 0.4127, 0.6523], ["La", 0.371, 0.1489, 0.9459], ["O", 0.7718, 0.3437, 0.7187], ["O", 0.2428, 0.3771, 0.7748], ["O", 0.8686, 0.6867, 0.9622], ["Mg", 0.4216, 0.573, 0.6315], ["Mg", 0.9864, 0.0234, 0.678], ["O", 0.8549, 0.1676, 0.9646], ["La", 0.4693, 0.8755, 0.8764], ["O", 0.9901, 0.5022, 0.959], ["O", 0.1779, 0.7779, 0.7943], ["N", 0.5303, 0.4477, 0.9592], ["O", 0.3383, 0.889, 0.6681], ["La", 0.8621, 0.013, 0.8695], ["N", 0.7644, 0.6192, 0.7055], ["O", 0.6812, 0.0859, 0.8658], ["La", 0.5673, 0.0001, 0.7552], ["O", 0.0172, 0.8213, 0.9122], ["O", 0.5398, 0.9379, 0.8048], ["Mg", 0.8484, 0.9685, 0.7871]]}, "structure_after_r2scan": {"lattice_angstrom": [[9.567, 5.524, 0.0], [-9.567, 5.524, 0.0], [0.0, 0.0, 49.455]], "sites_fractional": [["Ga", 0.9932, 0.4967, 0.5609], ["Ga", 0.1762, 0.8369, 0.5688], ["Ga", 0.0048, 0.9977, 0.5683], ["Ga", 0.1565, 0.3323, 0.569], ["Ga", 0.3299, 0.658, 0.5688], ["Ga", 0.339, 0.1685, 0.56], ["Ga", 0.5001, 0.4994, 0.5716], ["Ga", 0.6608, 0.8476, 0.567], ["Ga", 0.5176, 0.9995, 0.5663], ["Ga", 0.6727, 0.3335, 0.5669], ["Ga", 0.8368, 0.6729, 0.5695], ["Ga", 0.8107, 0.1484, 0.5688], ["N", 0.1653, 0.6634, 0.5551], ["N", 0.3443, 0.0026, 0.5544], ["N", 0.1694, 0.1686, 0.5551], ["N", 0.3299, 0.4923, 0.5556], ["N", 0.4873, 0.8222, 0.5523], ["N", 0.5059, 0.3383, 0.5549], ["N", 0.6653, 0.6731, 0.5572], ["N", 0.8411, 0.0003, 0.5539], ["N", 0.6662, 0.17, 0.5516], ["N", 0.8317, 0.5059, 0.5533], ["N", 0.0081, 0.8345, 0.5549], ["N", 0.9862, 0.3245, 0.5547], ["Ga", 0.1687, 0.6679, 0.5149], ["Ga", 0.3352, 0.9985, 0.5144], ["Ga", 0.1647, 0.1668, 0.5148], ["Ga", 0.3336, 0.4992, 0.5161], ["Ga", 0.4984, 0.8315, 0.514], ["Ga", 0.503, 0.3367, 0.5147], ["Ga", 0.6663, 0.6679, 0.5166], ["Ga", 0.8346, 0.0002, 0.5149], ["Ga", 0.6671, 0.1672, 0.5137], ["Ga", 0.832, 0.5013, 0.5142], ["Ga", 0.0006, 0.8331, 0.5157], ["Ga", 0.9975, 0.3301, 0.5148], ["N", 0.0, 0.5, 0.5019], ["N", 0.1667, 0.8333, 0.5019], ["N", 0.0, 0.0, 0.5019], ["N", 0.1667, 0.3333, 0.5019], ["N", 0.3333, 0.6667, 0.5019], ["N", 0.3333, 0.1667, 0.5019], ["N", 0.5, 0.5, 0.5019], ["N", 0.6667, 0.8333, 0.5019], ["N", 0.5, 0.0, 0.5019], ["N", 0.6667, 0.3333, 0.5019], ["N", 0.8333, 0.6667, 0.5019], ["N", 0.8333, 0.1667, 0.5019], ["Ga", 0.0, 0.5, 0.4623], ["Ga", 0.1667, 0.8333, 0.4623], ["Ga", 0.0, 0.0, 0.4623], ["Ga", 0.1667, 0.3333, 0.4623], ["Ga", 0.3333, 0.6667, 0.4623], ["Ga", 0.3333, 0.1667, 0.4623], ["Ga", 0.5, 0.5, 0.4623], ["Ga", 0.6667, 0.8333, 0.4623], ["Ga", 0.5, 0.0, 0.4623], ["Ga", 0.6667, 0.3333, 0.4623], ["Ga", 0.8333, 0.6667, 0.4623], ["Ga", 0.8333, 0.1667, 0.4623], ["N", 0.1667, 0.6667, 0.4494], ["N", 0.3333, 1.0, 0.4494], ["N", 0.1667, 0.1667, 0.4494], ["N", 0.3333, 0.5, 0.4494], ["N", 0.5, 0.8333, 0.4494], ["N", 0.5, 0.3333, 0.4494], ["N", 0.6667, 0.6667, 0.4494], ["N", 0.8333, 1.0, 0.4494], ["N", 0.6667, 0.1667, 0.4494], ["N", 0.8333, 0.5, 0.4494], ["N", 0.0, 0.8333, 0.4494], ["N", 1.0, 0.3333, 0.4494], ["Ga", 0.1667, 0.6667, 0.4098], ["Ga", 0.3333, 1.0, 0.4098], ["Ga", 0.1667, 0.1667, 0.4098], ["Ga", 0.3333, 0.5, 0.4098], ["Ga", 0.5, 0.8333, 0.4098], ["Ga", 0.5, 0.3333, 0.4098], ["Ga", 0.6667, 0.6667, 0.4098], ["Ga", 0.8333, 1.0, 0.4098], ["Ga", 0.6667, 0.1667, 0.4098], ["Ga", 0.8333, 0.5, 0.4098], ["Ga", 0.0, 0.8333, 0.4098], ["Ga", 1.0, 0.3333, 0.4098], ["N", 0.0, 0.5, 0.3968], ["N", 0.1667, 0.8333, 0.3968], ["N", 0.0, 0.0, 0.3968], ["N", 0.1667, 0.3333, 0.3968], ["N", 0.3333, 0.6667, 0.3968], ["N", 0.3333, 0.1667, 0.3968], ["N", 0.5, 0.5, 0.3968], ["N", 0.6667, 0.8333, 0.3968], ["N", 0.5, 0.0, 0.3968], ["N", 0.6667, 0.3333, 0.3968], ["N", 0.8333, 0.6667, 0.3968], ["N", 0.8333, 0.1667, 0.3968], ["Ga", 0.0, 0.5, 0.3573], ["Ga", 0.1667, 0.8333, 0.3573], ["Ga", 0.0, 0.0, 0.3573], ["Ga", 0.1667, 0.3333, 0.3573], ["Ga", 0.3333, 0.6667, 0.3573], ["Ga", 0.3333, 0.1667, 0.3573], ["Ga", 0.5, 0.5, 0.3573], ["Ga", 0.6667, 0.8333, 0.3573], ["Ga", 0.5, 0.0, 0.3573], ["Ga", 0.6667, 0.3333, 0.3573], ["Ga", 0.8333, 0.6667, 0.3573], ["Ga", 0.8333, 0.1667, 0.3573], ["N", 0.1667, 0.6667, 0.3443], ["N", 0.3333, 1.0, 0.3443], ["N", 0.1667, 0.1667, 0.3443], ["N", 0.3333, 0.5, 0.3443], ["N", 0.5, 0.8333, 0.3443], ["N", 0.5, 0.3333, 0.3443], ["N", 0.6667, 0.6667, 0.3443], ["N", 0.8333, 1.0, 0.3443], ["N", 0.6667, 0.1667, 0.3443], ["N", 0.8333, 0.5, 0.3443], ["N", 0.0, 0.8333, 0.3443], ["N", 1.0, 0.3333, 0.3443], ["H", 0.3333, 1.0, 0.3237], ["H", 0.1667, 0.1667, 0.3237], ["H", 0.3333, 0.5, 0.3237], ["H", 0.5, 0.8333, 0.3237], ["H", 0.6667, 0.6667, 0.3237], ["H", 0.6667, 0.1667, 0.3237], ["H", 0.8333, 0.5, 0.3237], ["H", 0.0, 0.8333, 0.3237], ["H", 1.0, 0.3333, 0.3237], ["Ga", 0.9947, 0.4998, 0.9975], ["Ga", 0.1695, 0.8546, 0.0009], ["Ga", 0.0167, 0.0037, 0.0044], ["Ga", 0.1745, 0.344, 0.9969], ["Ga", 0.3307, 0.6793, 0.9991], ["Ga", 0.3174, 0.1465, 0.0033], ["Ga", 0.5068, 0.4867, 0.9962], ["Ga", 0.6657, 0.8312, 0.995], ["Ga", 0.5081, 0.0168, 0.0017], ["Ga", 0.645, 0.3027, 0.0002], ["Ga", 0.8346, 0.6681, 0.9999], ["Ga", 0.8441, 0.1684, 0.0009], ["N", 0.1592, 0.6733, 0.0111], ["N", 0.3392, 0.9967, 0.0169], ["N", 0.169, 0.179, 0.0146], ["N", 0.3424, 0.5107, 0.01], ["N", 0.5046, 0.8419, 0.0112], ["N", 0.4895, 0.3202, 0.0138], ["N", 0.6648, 0.6641, 0.0113], ["N", 0.8398, 0.9954, 0.0113], ["N", 0.6817, 0.1654, 0.0163], ["N", 0.8204, 0.4887, 0.0102], ["N", 0.9968, 0.8298, 0.0154], ["N", 0.0082, 0.3417, 0.012], ["Ga", 0.1653, 0.6675, 0.0515], ["Ga", 0.3343, 0.9991, 0.0546], ["Ga", 0.1674, 0.1699, 0.0536], ["Ga", 0.3355, 0.5015, 0.0506], ["Ga", 0.5014, 0.8349, 0.0513], ["Ga", 0.4989, 0.3329, 0.0526], ["Ga", 0.6657, 0.6664, 0.051], ["Ga", 0.8322, 0.9982, 0.0518], ["Ga", 0.6685, 0.1668, 0.054], ["Ga", 0.8313, 0.4976, 0.0511], ["Ga", 0.9991, 0.8317, 0.054], ["Ga", 0.0019, 0.335, 0.0516], ["N", 0.0, 0.5, 0.0655], ["N", 0.1667, 0.8333, 0.0655], ["N", 0.0, 0.0, 0.0655], ["N", 0.1667, 0.3333, 0.0655], ["N", 0.3333, 0.6667, 0.0655], ["N", 0.3333, 0.1667, 0.0655], ["N", 0.5, 0.5, 0.0655], ["N", 0.6667, 0.8333, 0.0655], ["N", 0.5, 0.0, 0.0655], ["N", 0.6667, 0.3333, 0.0655], ["N", 0.8333, 0.6667, 0.0655], ["N", 0.8333, 0.1667, 0.0655], ["Ga", 0.0, 0.5, 0.105], ["Ga", 0.1667, 0.8333, 0.105], ["Ga", 0.0, 0.0, 0.105], ["Ga", 0.1667, 0.3333, 0.105], ["Ga", 0.3333, 0.6667, 0.105], ["Ga", 0.3333, 0.1667, 0.105], ["Ga", 0.5, 0.5, 0.105], ["Ga", 0.6667, 0.8333, 0.105], ["Ga", 0.5, 0.0, 0.105], ["Ga", 0.6667, 0.3333, 0.105], ["Ga", 0.8333, 0.6667, 0.105], ["Ga", 0.8333, 0.1667, 0.105], ["N", 0.1667, 0.6667, 0.118], ["N", 0.3333, 1.0, 0.118], ["N", 0.1667, 0.1667, 0.118], ["N", 0.3333, 0.5, 0.118], ["N", 0.5, 0.8333, 0.118], ["N", 0.5, 0.3333, 0.118], ["N", 0.6667, 0.6667, 0.118], ["N", 0.8333, 1.0, 0.118], ["N", 0.6667, 0.1667, 0.118], ["N", 0.8333, 0.5, 0.118], ["N", 0.0, 0.8333, 0.118], ["N", 1.0, 0.3333, 0.118], ["Ga", 0.1667, 0.6667, 0.1575], ["Ga", 0.3333, 1.0, 0.1575], ["Ga", 0.1667, 0.1667, 0.1575], ["Ga", 0.3333, 0.5, 0.1575], ["Ga", 0.5, 0.8333, 0.1575], ["Ga", 0.5, 0.3333, 0.1575], ["Ga", 0.6667, 0.6667, 0.1575], ["Ga", 0.8333, 1.0, 0.1575], ["Ga", 0.6667, 0.1667, 0.1575], ["Ga", 0.8333, 0.5, 0.1575], ["Ga", 0.0, 0.8333, 0.1575], ["Ga", 1.0, 0.3333, 0.1575], ["N", 0.0, 0.5, 0.1705], ["N", 0.1667, 0.8333, 0.1705], ["N", 0.0, 0.0, 0.1705], ["N", 0.1667, 0.3333, 0.1705], ["N", 0.3333, 0.6667, 0.1705], ["N", 0.3333, 0.1667, 0.1705], ["N", 0.5, 0.5, 0.1705], ["N", 0.6667, 0.8333, 0.1705], ["N", 0.5, 0.0, 0.1705], ["N", 0.6667, 0.3333, 0.1705], ["N", 0.8333, 0.6667, 0.1705], ["N", 0.8333, 0.1667, 0.1705], ["Ga", 0.0, 0.5, 0.2101], ["Ga", 0.1667, 0.8333, 0.2101], ["Ga", 0.0, 0.0, 0.2101], ["Ga", 0.1667, 0.3333, 0.2101], ["Ga", 0.3333, 0.6667, 0.2101], ["Ga", 0.3333, 0.1667, 0.2101], ["Ga", 0.5, 0.5, 0.2101], ["Ga", 0.6667, 0.8333, 0.2101], ["Ga", 0.5, 0.0, 0.2101], ["Ga", 0.6667, 0.3333, 0.2101], ["Ga", 0.8333, 0.6667, 0.2101], ["Ga", 0.8333, 0.1667, 0.2101], ["N", 0.1667, 0.6667, 0.223], ["N", 0.3333, 1.0, 0.223], ["N", 0.1667, 0.1667, 0.223], ["N", 0.3333, 0.5, 0.223], ["N", 0.5, 0.8333, 0.223], ["N", 0.5, 0.3333, 0.223], ["N", 0.6667, 0.6667, 0.223], ["N", 0.8333, 1.0, 0.223], ["N", 0.6667, 0.1667, 0.223], ["N", 0.8333, 0.5, 0.223], ["N", 0.0, 0.8333, 0.223], ["N", 1.0, 0.3333, 0.223], ["H", 0.3333, 1.0, 0.2436], ["H", 0.1667, 0.1667, 0.2436], ["H", 0.3333, 0.5, 0.2436], ["H", 0.5, 0.8333, 0.2436], ["H", 0.6667, 0.6667, 0.2436], ["H", 0.6667, 0.1667, 0.2436], ["H", 0.8333, 0.5, 0.2436], ["H", 0.0, 0.8333, 0.2436], ["H", 1.0, 0.3333, 0.2436], ["O", 0.885, 0.0762, 0.8231], ["La", 0.2718, 0.1838, 0.7663], ["La", 0.637, 0.0529, 0.9401], ["La", 0.7449, 0.4807, 0.9422], ["La", 0.2851, 0.0039, 0.7013], ["La", 0.9982, 0.3194, 0.9322], ["O", 0.1995, 0.399, 0.8622], ["La", 0.8084, 0.955, 0.6283], ["O", 0.1816, 0.3512, 0.9595], ["O", 0.6017, 0.2911, 0.8348], ["O", 0.8551, 0.6686, 0.6055], ["La", 0.0627, 0.8253, 0.6376], ["La", 0.1263, 0.3103, 0.8184], ["O", 0.4971, 0.5194, 0.8294], ["O", 0.0029, 0.2374, 0.721], ["O", 0.2344, 0.8687, 0.6039], ["O", 0.55, 0.986, 0.7073], ["O", 0.6337, 0.8006, 0.8666], ["N", 0.1649, 0.0519, 0.6672], ["O", 0.698, 0.507, 0.8964], ["La", 0.3341, 0.7274, 0.7029], ["O", 0.3704, 0.6355, 0.9008], ["O", 0.325, 0.707, 0.8447], ["N", 0.1116, 0.7746, 0.7215], ["O", 0.0169, 0.9972, 0.6054], ["N", 0.6538, 0.9923, 0.5936], ["O", 0.7171, 0.3273, 0.6016], ["O", 0.905, 0.6416, 0.8304], ["N", 0.694, 0.7433, 0.7861], ["O", 0.1298, 0.5068, 0.6874], ["La", 0.7884, 0.1641, 0.6924], ["O", 0.9747, 0.5931, 0.6475], ["O", 0.8734, 0.5552, 0.7715], ["La", 0.561, 0.7531, 0.8213], ["O", 0.9897, 0.9092, 0.8605], ["O", 0.3406, 0.6553, 0.6056], ["La", 0.2109, 0.0236, 0.8847], ["O", 0.394, 0.2586, 0.8771], ["N", 0.4238, 0.5789, 0.7146], ["N", 0.4252, 0.036, 0.9127], ["Mg", 0.2071, 0.5711, 0.874], ["O", 0.8052, 0.0903, 0.7649], ["O", 0.8483, 0.9215, 0.7128], ["La", 0.1988, 0.1997, 0.6317], ["Mg", 0.9988, 0.5866, 0.8035], ["La", 0.6619, 0.7215, 0.6917], ["La", 0.0686, 0.9137, 0.816], ["O", 0.6749, 0.2472, 0.7748], ["N", 0.185, 0.0019, 0.9728], ["La", 0.7364, 0.4722, 0.6337], ["O", 0.1054, 0.3171, 0.6041], ["Mg", 0.2234, 0.8168, 0.7575], ["N", 0.5442, 0.1547, 0.9711], ["Mg", 0.9368, 0.0657, 0.7406], ["O", 0.3665, 0.7593, 0.7512], ["O", 0.5082, 0.4114, 0.7686], ["La", 0.9156, 0.3412, 0.7589], ["O", 0.35, 0.2383, 0.7187], ["O", 0.76, 0.284, 0.9211], ["La", 0.135, 0.7241, 0.938], ["O", 0.9241, 0.0847, 0.9131], ["La", 0.908, 0.9173, 0.9438], ["La", 0.6036, 0.3687, 0.7311], ["N", 0.3008, 0.9712, 0.8494], ["La", 0.9008, 0.7573, 0.747], ["La", 0.2311, 0.3565, 0.6999], ["La", 0.4433, 0.4912, 0.8726], ["La", 0.4242, 0.8639, 0.6297], ["La", 0.4327, 0.5821, 0.761], ["O", 0.3523, 0.0242, 0.7534], ["O", 0.9626, 0.3892, 0.8073], ["La", 0.6124, 0.2567, 0.8829], ["O", 0.8539, 0.8245, 0.6581], ["N", 0.663, 0.8339, 0.9561], ["La", 0.9471, 0.5614, 0.696], ["O", 0.4981, 0.4728, 0.6081], ["O", 0.2397, 0.1652, 0.815], ["Mg", 0.3941, 0.1835, 0.8368], ["O", 0.54, 0.754, 0.6494], ["O", 0.8003, 0.3312, 0.662], ["N", 0.9406, 0.144, 0.6563], ["N", 0.0223, 0.9908, 0.7701], ["La", 0.0358, 0.4014, 0.6438], ["O", 0.0763, 0.6038, 0.8968], ["O", 0.3184, 0.7081, 0.9621], ["La", 0.6753, 0.4971, 0.8028], ["La", 0.7157, 0.1738, 0.8165], ["Mg", 0.3231, 0.8493, 0.8199], ["La", 0.9144, 0.67, 0.8757], ["La", 0.448, 0.6164, 0.9432], ["O", 0.2755, 0.4108, 0.6526], ["La", 0.3797, 0.1754, 0.944], ["O", 0.7992, 0.3407, 0.7201], ["O", 0.2175, 0.3792, 0.7751], ["O", 0.8818, 0.6994, 0.9631], ["Mg", 0.4187, 0.5668, 0.6301], ["Mg", 0.9716, 0.9991, 0.6805], ["O", 0.8522, 0.1626, 0.9639], ["La", 0.4539, 0.8789, 0.877], ["O", 0.987, 0.5032, 0.9594], ["O", 0.1605, 0.7757, 0.7956], ["N", 0.5272, 0.449, 0.9588], ["O", 0.2894, 0.8514, 0.6638], ["La", 0.841, 0.0065, 0.8688], ["N", 0.7449, 0.5851, 0.7104], ["O", 0.6694, 0.0877, 0.8666], ["La", 0.5532, 0.0026, 0.756], ["O", 0.0244, 0.8308, 0.9144], ["O", 0.5226, 0.9429, 0.8064], ["Mg", 0.8371, 0.9632, 0.7883]]}, "definitions": "The barrier for holes is the channel's valence edge less the insulator's, and that for electrons is the insulator's conduction edge less the channel's. By our own rule, the glass's valence edge passes over one filled level for every 20 anions, which in oxides usually puts it 0.2 to 0.7 eV under the highest, and with nitrogen can put it further. Its conduction edge passes over up to as many empty levels that are spread over fewer than ten atoms.", "run_times": ["r²SCAN and HSE06 on the channel's crystal (4 atoms): 11 s on 16 vCPUs (Intel Xeon).", "melt, quench and vibrations of the glass with PET-MAD, 6 runs (91 atoms): 867 to 961 s each on 4 vCPUs (Intel Xeon).", "r²SCAN relaxation of the glass in the DFT code, 6 runs (91 atoms): 264 to 582 s each on 16 vCPUs (Intel Xeon).", "levels of the glass in the DFT code, once with HSE06 and twice with dielectric-dependent PBE0, 6 runs (91 atoms): 442 to 531 s each on 16 vCPUs (Intel Xeon).", "melt and quench of the insulator on the channel with PET-MAD, 10 runs (278 atoms): 821 to 1,419 s each on 16 vCPUs (AMD EPYC, Intel Xeon).", "r²SCAN relaxation of the stack in the DFT code, 10 runs (368 atoms): 492 to 2,160 s each on 16 vCPUs (Intel Xeon)."]}